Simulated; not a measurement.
{"formula": "Cu2VO5", "space_group": "Pnnm", "property": "electronic permittivity and Born charges", "method": {"name": "HSE06 perturbation theory, with the ions held, on the structure from r²SCAN, in its magnetic order", "program": "dft", "known_error": "In our tests of HSE06 on 15 magnetic insulators, beside four in which it gave no value or didn't finish, the electronic permittivity was typically 6% from the measured one, and no crystal's mean error was much over 10%, except in two compounds of Eu, whose values were 20 and 51% too high."}, "notes": ["The indices and the reflectance, at normal incidence, hold well below the gap and above the vibrations, and the polarisability is by Clausius and Mossotti's relation. A single permittivity is a mean over directions, and the single index and the reflectance follow from the mean electronic permittivity. The principal indices are listed lowest first, and the birefringence is their spread.", "Tensors have x along a and y in the plane of a and b, and a Born tensor is that of the atom at its site's listed position, with a row for each direction of the field. An element's sites are numbered in the structure's order.", "The remaining notes are on the crystal's structure and ground state.", "r²SCAN can choose the wrong magnetic order, or give one to a crystal that really has none."], "caution": "Some of these results are doubtful; see the notes after them.", "structure": {"cell": {"a": 8.072, "b": 9.13, "c": 5.629}, "sites": [["Cu", "4e", 0, 0, 0.248], ["Cu", "4g", 0.3557, 0.1005, 0], ["V", "4g", 0.2685, 0.7449, 0], ["O", "4g", 0.1259, 0.07, 0], ["O", "4g", 0.3705, 0.5712, 0], ["O", "4g", 0.4069, 0.8947, 0], ["O", "8h", 0.1501, 0.7548, 0.2415]], "relaxed_in": "r²SCAN", "starting_structure": "a calculated one from the Alexandria database"}, "values": {"electronic_permittivity": 5.99, "refractive_index": 2.45, "principal_refractive_indices": [2.106, 2.524, 2.677], "birefringence": 0.572, "reflectance_below_the_gap": 0.176, "electronic_polarisability_Å3_per_formula_unit": 15.5, "electronic_permittivity_tensor": [[7.17, 0, 0], [0, 4.43, 0], [0, 0, 6.37]], "born_charges_e": [{"site": "Cu1", "mean": 2.19, "tensor": [[0.91, -1.38, 0], [-0.41, 1.71, 0], [0, 0, 3.95]]}, {"site": "Cu2", "mean": 2.67, "tensor": [[3.06, -0.96, 0], [0.64, 2.37, 0], [0, 0, 2.59]]}, {"site": "V", "mean": 3.72, "tensor": [[2.55, 0.06, 0], [1.14, 4.38, 0], [0, 0, 4.23]]}, {"site": "O1", "mean": -0.28, "tensor": [[0.68, 0.65, 0], [0.6, -0.56, 0], [0, 0, -0.97]]}, {"site": "O2", "mean": -2.05, "tensor": [[-1.17, 0.21, 0], [1.03, -2.4, 0], [0, 0, -2.58]]}, {"site": "O3", "mean": -2.52, "tensor": [[-3.74, 0.81, 0], [-2.17, -3.04, 0], [0, 0, -0.77]]}, {"site": "O4", "mean": -1.87, "tensor": [[-1.14, 0.62, 0.21], [0.02, -1.23, 0.65], [1.45, 0.38, -3.23]]}]}, "ground_state": {"method": "r²SCAN", "program": "dft", "energy_above_hull_meV_per_atom": 53, "magnetic_order": "antiferromagnetic"}, "notes_on_the_results": {"notes": ["Where the gap without exact exchange is narrow or closed, as it is here, HSE06's electronic permittivity can be far off.", "The structure's stability wasn't tested in HSE06. In r²SCAN a vibration at Γ is imaginary, at 109i cm⁻¹.", "The remaining notes are on the crystal's structure and ground state.", "Without a U, the gap in r²SCAN of a compound with moments on an open d shell can be several times too narrow."]}, "run_times": {"this_property": ["HSE06 single point (32 atoms, 24 k-points, spin-polarised): 4.6 min on 16 vCPUs (Intel Xeon).", "HSE06 DFPT permittivity and Born charges with their ground state (32 atoms, 24 k-points, further k-points of its own for the field's response, spin-polarised): 32 min on 32 vCPUs (Intel Xeon).", "Together these used 18 vCPU-hours."]}}